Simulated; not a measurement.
{"formula": "Ho6Zn23", "space_group": "Fm-3m", "property": "Bader charges", "method": {"name": "r²SCAN, with Bader's analysis of the density", "program": "our DFT code", "known_error": "In our tests on ten compounds of lanthanides with 4f in the core, our DFT code's charge on the lanthanide was 0.03 to 0.08 e higher than VASP's, and no other element's differed by more."}, "notes": ["Sites are numbered by element in the order of the structure's list, and are given only where an element's atoms differ by 0.05 e or more.", "A Bader charge is not an oxidation state: in a salt it's usually smaller, and in an alloy it also counts how the atoms share the space.", "Our own script averages the atoms' charges, and gives any maximum of the density on a bond between two like atoms of a non-metal or metalloid to those atoms.", "Electrons between the atoms, as in an electride, count as an atom's unless the density has a maximum there.", "The remaining notes are on the crystal's structure and ground state.", "Ho is calculated as trivalent, with its 4f electrons held in the core, so their moment and levels are left out. Its PAW file is pslibrary's, regenerated with an added f projector that was set by agreement with VASP."], "values": {"mean_charges_e": {"Ho": 1.36, "Zn": -0.35}, "charges_of_unlike_sites_e": {"Zn1": -0.06, "Zn2": -0.38, "Zn3": -0.23, "Zn4": -0.47}, "mean_basin_volumes_Å3": {"Ho": 18.4, "Zn": 16.3}, "electrons_outside_the_atoms_per_formula_unit": 0.24}, "structure": {"cell": {"a": 12.497}, "sites": [["Ho", "24e", 0.293, 0, 0], ["Zn", "4a", 0, 0, 0], ["Zn", "24d", 0, 0.25, 0.25], ["Zn", "32f", 0.1233, 0.1233, 0.1233], ["Zn", "32f", 0.3281, 0.3281, 0.3281]], "relaxed_in": "r²SCAN", "starting_structure": "a calculated one from the Materials Project"}, "ground_state": {"method": "r²SCAN", "program": "our DFT code", "energy_above_hull_meV_per_atom": 17, "magnetic_order_without_4f_moments": "none"}, "notes_on_the_results": {"notes": ["The density has maxima away from the nuclei, whose 0.24 electrons per formula unit belong to no atom."]}, "run_times": {"this_property": ["Our DFT code, r²SCAN single point with Bader charges (29 atoms, 6×6×6 k-mesh): 28 s on 16 vCPUs (AMD EPYC)."]}}